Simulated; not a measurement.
{"material": "amorphous Al₁O₁.₂₉N₀.₁₄ on monolayer MoTe₂", "family": "amorphous insulators on monolayer channels", "design": {"channel": "MoTe2", "host": "Al", "guest": null, "share": 0.5, "nitrogen": 0.1}, "what": "one periodic stack of amorphous Al₁O₁.₂₉N₀.₁₄ and monolayer MoTe₂, with two interfaces", "formula": "Al71Mo12H8N11O94Te24", "method": "A stack is periodic, with one perfect trigonal prismatic sheet of 12 formula units between the two faces of a film of the insulator. The film was melted and quenched alone by the learned potential PET-MAD, with every mass set to 25 u, and four hydrogens on each face, which extra anions balance (two H₂O in an oxide). Restraints kept it within 21 Å, the anions apart, and each hydrogen on an anion near its face. That potential, with D3's dispersion, laid the sheet on the film and set the stack's height. Then r²SCAN+rVV10 relaxed its atoms for up to about eight steps at Γ, and r²SCAN at one other k-point lined up the sheet and the film's middle by the potentials at their atoms. The insulator's edges are medians over 6 cells of the glass alone, which PET-MAD quenched and r²SCAN relaxed. They are from PBE0 with 1/ε∞ of exact exchange, in one snapshot of PET-MAD's zero-point and 300 K vibrations. The sheet is cut from the 2H crystal, as r²SCAN+rVV10 relaxes that. Its edges are the free sheet's in HSE06, each moved as spin–orbit coupling moves r²SCAN's. The code is our DFT code, but for the crystal, the spin–orbit shifts and the glass's ε∞, which are VASP's.", "check_against_measurements": {"summary": "This method failed its check, against 20 barriers for holes by photoemission on MoS₂ and WS₂ of one or more layers. A change of insulator was 1.31 eV off (root mean square), where 0.5 was allowed and predicting no change gives 1.28. The values were 1.0 eV off, and the worst, one each of TiO₂ and ZnO, 2.5 eV. Three changes of channel on silica were 0.95 eV off, against 0.57. Six conduction edges by internal photoemission were from 0.4 eV too low to 1.4 eV too high. These figures are from before hydrogen was tethered to the anions in the melt. The channel's gap, which the barrier for electrons subtracts, is unchecked, as are the density, the permittivity and the bonds.", "properties": {}}, "caveats": ["The barriers rest on the dipoles of the film's faces, which the potential and the assumed amount of hydrogen set, and the standard errors leave that out. The potential feels no long-range field, and nothing keeps a film unpolarised. So a stack's barriers are for the film's middle, between faces whose own can differ by 2 eV. An insulator that is grown on a sheet may meet it quite differently, and its screening of the sheet's gap isn't included.", "A stack has a gap if r²SCAN gives it over 0.3 eV at its one k-point. The others are averaged in, and the mean is unsound if they are the majority.", "By our own rule, a cell is partly crystallised if its cations' strongest Bragg peak is over half a perfect crystal's. Glassy ones have 0.15 to 0.4 of it, and some lie between.", "The hybrid's gaps of these glasses can miss those of real films by about 2 eV either way. Silica's is 9.9 eV against a measured 8.9 (Afanas'ev and Stesmans, 2000).", "The quick quench leaves defects in some films, such as molecules of water, or silicon with under four anions."], "this_stack": {"electron_barrier_ev": 1.554, "hole_barrier_ev": 3.553, "r2scan_gap_at_one_k_point_ev": 1.513}, "mean_of_all_stacks": {"electron_barrier_ev": 1.384, "hole_barrier_ev": 3.723, "percent_with_a_gap": 100.0}, "partly_crystallised": false, "strongest_bragg_peak_of_the_cations": 0.168, "closest_pair_across_without_hydrogen": {"atoms": "Te–O", "angstrom": 2.93}, "hydrogens_on_no_anion": 0, "quench_ps": 14.4, "structure_from_learned_potential": {"lattice_angstrom": [[12.271, 0.0, 0.0], [-6.135, 10.627, 0.0], [0.0, 0.0, 26.887]], "sites_fractional": [["Mo", 0.1761, 0.6895, 0.0581], ["Te", 0.8415, 0.3554, 0.9914], ["Te", 0.8417, 0.355, 0.1245], ["Mo", 0.3419, 0.0228, 0.0583], ["Te", 0.0091, 0.6883, 0.9913], ["Te", 0.0095, 0.6895, 0.1248], ["Mo", 0.1758, 0.189, 0.0582], ["Te", 0.8425, 0.8554, 0.9909], ["Te", 0.8435, 0.8585, 0.1231], ["Mo", 0.3432, 0.522, 0.058], ["Te", 0.0102, 0.1901, 0.9906], ["Te", 0.0085, 0.1892, 0.1247], ["Mo", 0.5081, 0.8549, 0.0579], ["Te", 0.1763, 0.5228, 0.9915], ["Te", 0.177, 0.5224, 0.1238], ["Mo", 0.5095, 0.3579, 0.0595], ["Te", 0.1767, 0.0229, 0.9909], ["Te", 0.1753, 0.0222, 0.1252], ["Mo", 0.6758, 0.6887, 0.0579], ["Te", 0.3432, 0.3553, 0.9917], ["Te", 0.3408, 0.3558, 0.1257], ["Mo", 0.8431, 0.0242, 0.0573], ["Te", 0.5079, 0.6871, 0.9914], ["Te", 0.5091, 0.6888, 0.1248], ["Mo", 0.6745, 0.1896, 0.0582], ["Te", 0.3417, 0.8559, 0.9912], ["Te", 0.3427, 0.8563, 0.1248], ["Mo", 0.842, 0.5224, 0.0583], ["Te", 0.5078, 0.1922, 0.9926], ["Te", 0.5084, 0.1891, 0.1254], ["Mo", 0.0103, 0.8564, 0.0575], ["Te", 0.6752, 0.5213, 0.9912], ["Te", 0.6773, 0.5242, 0.1259], ["Mo", 0.0086, 0.3555, 0.058], ["Te", 0.675, 0.0228, 0.9915], ["Te", 0.6757, 0.0224, 0.1241], ["O", 0.0668, 0.8188, 0.4058], ["Al", 0.1474, 0.8865, 0.3524], ["O", 0.2416, 0.731, 0.2428], ["Al", 0.55, 0.1941, 0.5656], ["O", 0.8726, 0.0595, 0.8359], ["Al", 0.6332, 0.628, 0.4457], ["O", 0.7681, 0.3786, 0.71], ["Al", 0.2337, 0.8661, 0.269], ["Al", 0.8123, 0.5531, 0.7087], ["O", 0.09, 0.3812, 0.6159], ["O", 0.3062, 0.4848, 0.7749], ["O", 0.532, 0.5047, 0.4873], ["O", 0.9752, 0.2019, 0.4688], ["Al", 0.7593, 0.4008, 0.8383], ["O", 0.4321, 0.6244, 0.5347], ["Al", 0.5299, 0.2835, 0.3715], ["O", 0.0735, 0.5539, 0.3088], ["N", 0.108, 0.4565, 0.8604], ["O", 0.0299, 0.4298, 0.714], ["Al", 0.6808, 0.7408, 0.7054], ["O", 0.0992, 0.4324, 0.513], ["O", 0.4967, 0.0959, 0.4991], ["Al", 0.7317, 0.5912, 0.2704], ["O", 0.272, 0.1682, 0.7367], ["Al", 0.3777, 0.7142, 0.574], ["O", 0.4421, 0.2778, 0.424], ["O", 0.1784, 0.0174, 0.6618], ["O", 0.6371, 0.2546, 0.4019], ["O", 0.5168, 0.6828, 0.7166], ["O", 0.8279, 0.5251, 0.277], ["N", 0.645, 0.3322, 0.5107], ["Al", 0.5499, 0.429, 0.8276], ["Al", 0.0159, 0.1028, 0.4353], ["Al", 0.6284, 0.2129, 0.4662], ["O", 0.0237, 0.7976, 0.588], ["O", 0.649, 0.478, 0.6726], ["Al", 0.3523, 0.1011, 0.6533], ["Al", 0.6357, 0.9735, 0.5607], ["O", 0.826, 0.2159, 0.348], ["O", 0.6188, 0.051, 0.6938], ["O", 0.9357, 0.7324, 0.8231], ["Al", 0.5215, 0.3574, 0.4835], ["O", 0.3559, 0.4541, 0.343], ["Al", 0.0148, 0.6544, 0.6148], ["Al", 0.8362, 0.1662, 0.4972], ["Al", 0.0695, 0.0882, 0.3214], ["Al", 0.7099, 0.027, 0.7331], ["Al", 0.1821, 0.4057, 0.8171], ["Al", 0.5572, 0.6807, 0.8506], ["N", 0.4939, 0.8628, 0.5266], ["Al", 0.1238, 0.3519, 0.4598], ["O", 0.5742, 0.5436, 0.2748], ["O", 0.767, 0.576, 0.5616], ["Al", 0.4183, 0.9337, 0.4925], ["O", 0.765, 0.0087, 0.5172], ["O", 0.5821, 0.0717, 0.5894], ["O", 0.828, 0.7319, 0.234], ["Al", 0.6359, 0.3278, 0.6685], ["O", 0.2244, 0.3528, 0.6844], ["O", 0.7173, 0.2241, 0.8478], ["Al", 0.9951, 0.3831, 0.5665], ["Al", 0.2888, 0.1246, 0.296], ["O", 0.2139, 0.0287, 0.4614], ["O", 0.638, 0.8349, 0.8863], ["Al", 0.7887, 0.676, 0.7983], ["O", 0.8843, 0.4131, 0.7983], ["O", 0.2144, 0.2218, 0.2905], ["O", 0.9175, 0.5758, 0.3771], ["O", 0.7109, 0.7599, 0.8164], ["Al", 0.0184, 0.5214, 0.8343], ["Al", 0.5172, 0.9825, 0.6459], ["O", 0.095, 0.3491, 0.321], ["Al", 0.3716, 0.5572, 0.402], ["Al", 0.7338, 0.9098, 0.8315], ["O", 0.9834, 0.7431, 0.4887], ["Al", 0.2398, 0.3819, 0.2945], ["O", 0.367, 0.9682, 0.6668], ["O", 0.9295, 0.9359, 0.6364], ["N", 0.9424, 0.9472, 0.4572], ["N", 0.4265, 0.8118, 0.6328], ["Al", 0.7759, 0.1374, 0.8188], ["Al", 0.4097, 0.6836, 0.6718], ["O", 0.3213, 0.862, 0.444], ["O", 0.7571, 0.9134, 0.7115], ["O", 0.4392, 0.1676, 0.3255], ["Al", 0.2931, 0.2076, 0.5644], ["O", 0.8489, 0.2652, 0.5454], ["O", 0.2573, 0.0143, 0.2509], ["Al", 0.8736, 0.3397, 0.741], ["O", 0.4846, 0.0459, 0.8927], ["O", 0.111, 0.6284, 0.452], ["O", 0.454, 0.7106, 0.8208], ["Al", 0.9278, 0.816, 0.2878], ["O", 0.5623, 0.0256, 0.3624], ["O", 0.0194, 0.5007, 0.211], ["O", 0.5383, 0.6037, 0.3922], ["Al", 0.1489, 0.5562, 0.2498], ["Al", 0.2921, 0.8016, 0.6713], ["O", 0.4747, 0.1401, 0.7945], ["O", 0.3474, 0.5784, 0.623], ["Al", 0.2765, 0.7117, 0.4271], ["O", 0.7618, 0.6124, 0.4331], ["Al", 0.9809, 0.1371, 0.7818], ["Al", 0.1069, 0.5846, 0.5167], ["N", 0.2928, 0.6832, 0.7192], ["Al", 0.4288, 0.2138, 0.7539], ["O", 0.8252, 0.8197, 0.5477], ["Al", 0.2525, 0.4187, 0.6217], ["O", 0.613, 0.4451, 0.3559], ["Al", 0.7806, 0.8529, 0.6059], ["Al", 0.9136, 0.0192, 0.6864], ["Al", 0.9676, 0.6113, 0.3111], ["Al", 0.1414, 0.0159, 0.7278], ["O", 0.1173, 0.6476, 0.7952], ["Al", 0.3868, 0.6498, 0.7652], ["Al", 0.1171, 0.4851, 0.3554], ["O", 0.6595, 0.9788, 0.7975], ["Al", 0.5213, 0.5185, 0.3353], ["Al", 0.6965, 0.1515, 0.3837], ["O", 0.2953, 0.4579, 0.4574], ["O", 0.0501, 0.3813, 0.4065], ["Al", 0.5083, 0.7478, 0.4908], ["Al", 0.0462, 0.7439, 0.78], ["Al", 0.379, 0.4674, 0.5151], ["O", 0.6999, 0.7104, 0.6401], ["Al", 0.0625, 0.3223, 0.6791], ["O", 0.9964, 0.1235, 0.3702], ["O", 0.3633, 0.2753, 0.5058], ["O", 0.9659, 0.6213, 0.7338], ["O", 0.1402, 0.0827, 0.5674], ["Al", 0.9939, 0.6679, 0.432], ["O", 0.2591, 0.6034, 0.3773], ["O", 0.53, 0.5341, 0.8631], ["O", 0.7127, 0.5086, 0.8055], ["Al", 0.7797, 0.4284, 0.5564], ["O", 0.1723, 0.2277, 0.4392], ["N", 0.8519, 0.1817, 0.7579], ["Al", 0.2766, 0.3224, 0.7502], ["O", 0.1765, 0.0427, 0.3464], ["O", 0.1379, 0.888, 0.7538], ["O", 0.801, 0.6911, 0.327], ["O", 0.6575, 0.7698, 0.4727], ["O", 0.2897, 0.8954, 0.3353], ["O", 0.2482, 0.4945, 0.2529], ["O", 0.8965, 0.5232, 0.8754], ["O", 0.5947, 0.3311, 0.8619], ["O", 0.3017, 0.3663, 0.5706], ["Al", 0.0624, 0.9044, 0.4595], ["Al", 0.286, 0.1859, 0.4512], ["Al", 0.9725, 0.2514, 0.3623], ["Al", 0.5477, 0.1677, 0.8503], ["Al", 0.0756, 0.9612, 0.6093], ["N", 0.1367, 0.2572, 0.7919], ["Al", 0.1098, 0.6038, 0.7234], ["Al", 0.4473, 0.0151, 0.3254], ["N", 0.4057, 0.1753, 0.5937], ["O", 0.4356, 0.9566, 0.2634], ["O", 0.9527, 0.1686, 0.6718], ["O", 0.6905, 0.9206, 0.6081], ["O", 0.4419, 0.3579, 0.7773], ["O", 0.6802, 0.3252, 0.6057], ["Al", 0.7277, 0.5858, 0.625], ["Al", 0.8062, 0.8963, 0.4941], ["O", 0.4132, 0.6995, 0.439], ["N", 0.0599, 0.7845, 0.2975], ["O", 0.2361, 0.6918, 0.5489], ["O", 0.0026, 0.0291, 0.74], ["O", 0.4859, 0.2171, 0.6924], ["Al", 0.7704, 0.5725, 0.3723], ["O", 0.7706, 0.6772, 0.7327], ["O", 0.7294, 0.1544, 0.4509], ["O", 0.8731, 0.6084, 0.6473], ["Al", 0.8983, 0.7261, 0.5428], ["N", 0.9665, 0.5249, 0.5634], ["O", 0.9597, 0.9674, 0.287], ["O", 0.1317, 0.6906, 0.6597], ["H", 0.7944, 0.7762, 0.2158], ["H", 0.3304, 0.7618, 0.2376], ["H", 0.9411, 0.4844, 0.2261], ["H", 0.4678, 0.0149, 0.2361], ["H", 0.0674, 0.3945, 0.8888], ["H", 0.5438, 0.0496, 0.9169], ["H", 0.5777, 0.8614, 0.894], ["H", 0.903, 0.6059, 0.8697]]}, "structure_after_r2scan": {"lattice_angstrom": [[12.271, 0.0, 0.0], [-6.135, 10.627, 0.0], [0.0, 0.0, 26.887]], "sites_fractional": [["Mo", 0.1661, 0.7051, 0.0594], ["Te", 0.8327, 0.371, 0.9925], ["Te", 0.8306, 0.369, 0.1256], ["Mo", 0.3337, 0.0402, 0.0591], ["Te", 0.0006, 0.7047, 0.992], ["Te", 0.0012, 0.705, 0.1268], ["Mo", 0.1657, 0.2045, 0.0591], ["Te", 0.8351, 0.8718, 0.9926], ["Te", 0.8343, 0.873, 0.1245], ["Mo", 0.335, 0.5372, 0.0588], ["Te", 0.0009, 0.2062, 0.9917], ["Te", 0.0005, 0.2056, 0.1268], ["Mo", 0.4996, 0.8697, 0.0588], ["Te", 0.1668, 0.5383, 0.9929], ["Te", 0.1697, 0.5384, 0.1245], ["Mo", 0.5, 0.3719, 0.0596], ["Te", 0.1669, 0.0384, 0.9919], ["Te", 0.1666, 0.0388, 0.1264], ["Mo", 0.666, 0.7044, 0.0589], ["Te", 0.3335, 0.3703, 0.9919], ["Te", 0.3326, 0.3707, 0.1265], ["Mo", 0.8354, 0.0407, 0.0589], ["Te", 0.4986, 0.7021, 0.9922], ["Te", 0.4997, 0.7041, 0.1263], ["Mo", 0.6637, 0.2042, 0.0586], ["Te", 0.3319, 0.8713, 0.9924], ["Te", 0.3344, 0.8732, 0.1253], ["Mo", 0.8347, 0.539, 0.0594], ["Te", 0.4984, 0.2071, 0.9922], ["Te", 0.4996, 0.2052, 0.1266], ["Mo", 0.002, 0.8712, 0.0591], ["Te", 0.6675, 0.538, 0.9922], ["Te", 0.6673, 0.5384, 0.1261], ["Mo", 0.9992, 0.3703, 0.0595], ["Te", 0.6674, 0.0381, 0.9927], ["Te", 0.666, 0.0381, 0.1254], ["O", 0.0687, 0.8138, 0.4054], ["Al", 0.1471, 0.8818, 0.3515], ["O", 0.2399, 0.7249, 0.2418], ["Al", 0.5517, 0.1913, 0.5657], ["O", 0.8767, 0.0585, 0.8365], ["Al", 0.6342, 0.6236, 0.4448], ["O", 0.7722, 0.3769, 0.7095], ["Al", 0.2346, 0.861, 0.2679], ["Al", 0.8158, 0.5515, 0.7088], ["O", 0.093, 0.3795, 0.6159], ["O", 0.3099, 0.483, 0.7742], ["O", 0.5327, 0.5016, 0.4871], ["O", 0.9754, 0.1983, 0.4673], ["Al", 0.7623, 0.3988, 0.8386], ["O", 0.4335, 0.6222, 0.5341], ["Al", 0.5301, 0.2785, 0.3711], ["O", 0.0734, 0.5488, 0.3082], ["N", 0.1112, 0.4527, 0.86], ["O", 0.0329, 0.4269, 0.7138], ["Al", 0.684, 0.7397, 0.7056], ["O", 0.1004, 0.4286, 0.5129], ["O", 0.4992, 0.094, 0.4995], ["Al", 0.7305, 0.5897, 0.2698], ["O", 0.276, 0.1655, 0.7356], ["Al", 0.3802, 0.7128, 0.5737], ["O", 0.4427, 0.2723, 0.424], ["O", 0.1797, 0.0143, 0.6614], ["O", 0.6387, 0.2516, 0.4016], ["O", 0.5202, 0.6821, 0.7163], ["O", 0.8223, 0.5193, 0.2804], ["N", 0.6477, 0.3308, 0.5104], ["Al", 0.5532, 0.4274, 0.8272], ["Al", 0.0186, 0.0991, 0.4352], ["Al", 0.6305, 0.2108, 0.4662], ["O", 0.0254, 0.7951, 0.5873], ["O", 0.6511, 0.4754, 0.6726], ["Al", 0.3543, 0.0989, 0.6538], ["Al", 0.6378, 0.971, 0.5607], ["O", 0.8281, 0.2127, 0.3492], ["O", 0.6211, 0.0473, 0.6942], ["O", 0.939, 0.7316, 0.8225], ["Al", 0.5227, 0.3544, 0.4833], ["O", 0.3544, 0.4516, 0.3424], ["Al", 0.0167, 0.6522, 0.6146], ["Al", 0.8373, 0.1614, 0.4966], ["Al", 0.072, 0.086, 0.3211], ["Al", 0.7125, 0.0245, 0.7339], ["Al", 0.1874, 0.4029, 0.8173], ["Al", 0.5591, 0.6795, 0.8505], ["N", 0.4957, 0.8605, 0.5264], ["Al", 0.1253, 0.3484, 0.4595], ["O", 0.5732, 0.541, 0.2747], ["O", 0.7681, 0.5735, 0.5618], ["Al", 0.4209, 0.9319, 0.492], ["O", 0.7656, 0.0041, 0.5164], ["O", 0.5845, 0.0693, 0.5896], ["O", 0.8298, 0.7284, 0.2339], ["Al", 0.6394, 0.326, 0.6684], ["O", 0.228, 0.35, 0.6837], ["O", 0.7204, 0.2223, 0.8479], ["Al", 0.9962, 0.3787, 0.5665], ["Al", 0.2895, 0.1203, 0.2956], ["O", 0.2139, 0.0236, 0.4617], ["O", 0.6431, 0.8315, 0.8866], ["Al", 0.7916, 0.6745, 0.7983], ["O", 0.8873, 0.4106, 0.7983], ["O", 0.2163, 0.2184, 0.2902], ["O", 0.9183, 0.5717, 0.3767], ["O", 0.7134, 0.7586, 0.8157], ["Al", 0.0214, 0.5185, 0.8346], ["Al", 0.5195, 0.9804, 0.6462], ["O", 0.0946, 0.3437, 0.3206], ["Al", 0.372, 0.5549, 0.4015], ["Al", 0.7378, 0.9083, 0.8324], ["O", 0.982, 0.7376, 0.4882], ["Al", 0.239, 0.3776, 0.2931], ["O", 0.3693, 0.966, 0.6672], ["O", 0.9316, 0.9337, 0.636], ["N", 0.9431, 0.9425, 0.4565], ["N", 0.4284, 0.8103, 0.6323], ["Al", 0.78, 0.1358, 0.8195], ["Al", 0.4125, 0.6823, 0.6715], ["O", 0.3241, 0.86, 0.4437], ["O", 0.7607, 0.912, 0.7115], ["O", 0.4393, 0.162, 0.3254], ["Al", 0.2945, 0.2051, 0.5645], ["O", 0.8513, 0.2597, 0.5452], ["O", 0.2559, 0.0087, 0.2512], ["Al", 0.8767, 0.3369, 0.7412], ["O", 0.4827, 0.0453, 0.8927], ["O", 0.1119, 0.6255, 0.4521], ["O", 0.4565, 0.71, 0.8204], ["Al", 0.9281, 0.813, 0.2873], ["O", 0.5627, 0.0216, 0.3624], ["O", 0.012, 0.5016, 0.2119], ["O", 0.5374, 0.599, 0.3919], ["Al", 0.1457, 0.5512, 0.248], ["Al", 0.2942, 0.799, 0.6713], ["O", 0.48, 0.14, 0.7941], ["O", 0.3514, 0.5765, 0.6228], ["Al", 0.2775, 0.7092, 0.4267], ["O", 0.7613, 0.606, 0.4315], ["Al", 0.9843, 0.1345, 0.7822], ["Al", 0.1083, 0.5811, 0.5167], ["N", 0.2956, 0.6814, 0.7186], ["Al", 0.4328, 0.2121, 0.7536], ["O", 0.8264, 0.8168, 0.5475], ["Al", 0.2555, 0.417, 0.6214], ["O", 0.611, 0.4401, 0.3554], ["Al", 0.7829, 0.8509, 0.6057], ["Al", 0.9169, 0.0173, 0.6861], ["Al", 0.9682, 0.6064, 0.3103], ["Al", 0.1443, 0.0131, 0.7276], ["O", 0.1197, 0.6444, 0.795], ["Al", 0.3887, 0.6481, 0.765], ["Al", 0.1196, 0.4819, 0.3543], ["O", 0.6638, 0.9774, 0.7982], ["Al", 0.5197, 0.5142, 0.3349], ["Al", 0.697, 0.1476, 0.3838], ["O", 0.2963, 0.4556, 0.4568], ["O", 0.0543, 0.3795, 0.406], ["Al", 0.5101, 0.7455, 0.4903], ["Al", 0.0498, 0.7417, 0.78], ["Al", 0.3799, 0.4653, 0.5144], ["O", 0.703, 0.709, 0.6403], ["Al", 0.066, 0.3198, 0.6791], ["O", 0.9996, 0.1206, 0.3703], ["O", 0.3654, 0.2709, 0.5058], ["O", 0.9697, 0.62, 0.7333], ["O", 0.1413, 0.0806, 0.5672], ["Al", 0.9932, 0.6627, 0.4315], ["O", 0.2601, 0.6019, 0.3768], ["O", 0.5314, 0.5323, 0.8618], ["O", 0.7161, 0.5069, 0.8049], ["Al", 0.7808, 0.4268, 0.5562], ["O", 0.1746, 0.2244, 0.4402], ["N", 0.8555, 0.1789, 0.7582], ["Al", 0.2805, 0.3208, 0.7495], ["O", 0.1776, 0.0388, 0.3463], ["O", 0.1421, 0.8856, 0.7534], ["O", 0.8007, 0.69, 0.3267], ["O", 0.6584, 0.7651, 0.4723], ["O", 0.2892, 0.8899, 0.3349], ["O", 0.2439, 0.4884, 0.2518], ["O", 0.8997, 0.5198, 0.8757], ["O", 0.598, 0.3302, 0.8615], ["O", 0.304, 0.3645, 0.5699], ["Al", 0.0628, 0.8988, 0.4588], ["Al", 0.2875, 0.1812, 0.4516], ["Al", 0.9746, 0.2478, 0.3629], ["Al", 0.551, 0.1669, 0.8506], ["Al", 0.0773, 0.9584, 0.6091], ["N", 0.1408, 0.2549, 0.791], ["Al", 0.1131, 0.6016, 0.7235], ["Al", 0.4469, 0.0088, 0.3252], ["N", 0.4068, 0.1717, 0.5937], ["O", 0.4341, 0.9497, 0.2634], ["O", 0.9559, 0.1662, 0.6708], ["O", 0.693, 0.9184, 0.6078], ["O", 0.4447, 0.3557, 0.7767], ["O", 0.6827, 0.3226, 0.6055], ["Al", 0.7295, 0.5837, 0.6253], ["Al", 0.8068, 0.8918, 0.4935], ["O", 0.4141, 0.6968, 0.4388], ["N", 0.0597, 0.7797, 0.297], ["O", 0.2376, 0.6881, 0.5487], ["O", 0.0058, 0.0268, 0.7396], ["O", 0.4901, 0.2149, 0.6921], ["Al", 0.7707, 0.5676, 0.3702], ["O", 0.7738, 0.6755, 0.7324], ["O", 0.7292, 0.1498, 0.451], ["O", 0.8752, 0.6064, 0.6471], ["Al", 0.899, 0.7233, 0.5424], ["N", 0.9672, 0.521, 0.5632], ["O", 0.9623, 0.9649, 0.2871], ["O", 0.1339, 0.688, 0.6591], ["H", 0.809, 0.7717, 0.2088], ["H", 0.3279, 0.7547, 0.235], ["H", 0.9318, 0.4725, 0.2281], ["H", 0.472, 0.0044, 0.2354], ["H", 0.0738, 0.3939, 0.8896], ["H", 0.5385, 0.0455, 0.9178], ["H", 0.5878, 0.8596, 0.8996], ["H", 0.9064, 0.6028, 0.873]]}, "definitions": "The barrier for holes is the channel's valence edge less the insulator's, and that for electrons is the insulator's conduction edge less the channel's. By our own rule, the glass's valence edge passes over one filled level for every 20 anions, which in oxides usually puts it 0.2 to 0.7 eV under the highest, and with nitrogen can put it further. Its conduction edge passes over up to as many empty levels that are spread over fewer than ten atoms.", "run_times": ["r²SCAN and HSE06 on the channel in our DFT code, 2 runs (3 to 12 atoms): 17 to 235 s each on 16 vCPUs (AMD EPYC, Intel Xeon).", "melt, quench and vibrations of the glass with PET-MAD, 6 runs (124 atoms): 1,336 to 3,092 s each on 4 vCPUs (AMD EPYC, Intel Xeon).", "r²SCAN relaxation of the glass in our DFT code, 6 runs (124 atoms): 96 to 401 s each on 16 vCPUs (AMD EPYC, Intel Xeon).", "levels of the glass in our DFT code, once with HSE06 and twice with dielectric-dependent PBE0, 6 runs (124 atoms): 102 to 258 s each on 16 vCPUs (AMD EPYC, Intel Xeon).", "melt and quench of the film with PET-MAD, 16 runs (184 atoms): 1,417 to 3,741 s each on 4 vCPUs (AMD EPYC, Intel Xeon).", "relaxation of the sheet on the film with PET-MAD and D3, 16 runs (220 atoms): 373 to 1,086 s each on 4 vCPUs (AMD EPYC, Intel Xeon).", "r²SCAN+rVV10 relaxation of the stack in our DFT code, 16 runs (220 atoms): 95 to 338 s each on 16 vCPUs (AMD EPYC, Intel Xeon)."]}